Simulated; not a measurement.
{"formula": "AlSCl", "space_group": "Pca2_1", "property": "band gap", "method": {"name": "HSE06, without phonons or spin–orbit coupling, but for the values that name the coupling", "program": "dft", "known_error": "In our tests on crystals other than halides to which it gave 4 to 6 eV, HSE06 missed 14 measured band gaps by 0.4 eV on average, nearly always too narrow, and 28 edges of absorption by as much, either way."}, "notes": ["HSE06's band edges were sought on its k-mesh, at points where the ground state's bands lie at or near their edges, and where its own levels pointed to a narrower gap. So a place that symmetry doesn't fix is usually taken from those bands, and is only rough.", "Coordinates of k are in the reciprocal axes of the conventional cell."], "caution": "The crystal's structure or ground state is in some doubt; see the notes after the results.", "structure": {"cell": {"a": 6.345, "b": 7.492, "c": 5.981}, "sites": [["Al", "4a", 0.0763, 0.133, 0], ["S", "4a", 0.0816, 0.1247, 0.3828], ["Cl", "4a", 0.068, 0.6336, 0.3875]], "relaxed_in": "r²SCAN+rVV10", "starting_structure": "a calculated one, made by putting other elements into a structure from the Materials Project or the Crystallography Open Database and relaxing it with the learned potential PET-OMat"}, "values": {"band_gap_eV": 5.65, "gap_type": "indirect", "valence_top_at": "near k = (0.3, 0.5, 0)", "conduction_bottom_at": "near k = (0, 0, 0.4)", "least_direct_gap_eV": 5.75, "least_direct_gap_at": "near k = (0, 0, 0.4)", "band_gap_with_spin_orbit_eV": 5.63}, "ground_state": {"method": "r²SCAN+rVV10", "program": "dft", "energy_above_hull_meV_per_atom": 12, "band_gap_eV": 4.93, "magnetic_order": "none"}, "notes_on_the_results": {"notes": ["The gap with spin–orbit coupling is HSE06's, less the 0.02 eV that the coupling takes from the gap in r²SCAN on this structure.", "The remaining notes are on the crystal's structure and ground state.", "The crystal's relaxation moved far from the starting structure."]}, "run_times": {"this_property": ["HSE06 single point with band energies (12 atoms, 24 k-points, bands at 8 k-points): 24 s on 16 vCPUs (Intel Xeon).", "r²SCAN single point, 2 runs (12 atoms): 10 s (36 k-points) and 22 s (150 k-points) on 4 vCPUs (Intel Xeon).", "r²SCAN single point with band energies (12 atoms, 36 k-points, bands at 73 k-points): 5 s on 16 vCPUs (AMD EPYC).", "r²SCAN single point with band energies (12 atoms, 36 k-points, bands at 39 k-points): 20 s on 4 vCPUs (Intel Xeon).", "r²SCAN+SOC single point with band energies (12 atoms, 36 k-points, with a search for the band edges over many further k-points): 54 s on 16 vCPUs (Intel Xeon).", "Together these used 26 vCPU-minutes.", "Of these, the runs added for a study of the band edges with spin–orbit coupling (methods run: r²SCAN, r²SCAN+SOC) used 19 vCPU-minutes.", "A calculation may also rest on runs that weren't added for it."]}}